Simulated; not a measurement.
{"formula": "LiAlSi2O6", "space_group": "C2/c", "property": "point defect", "of": {"defect": "Al on Li's site"}, "method": {"name": "HSE06 supercell at one k-point, with the atoms held where r²SCAN left them after a search in PBEsol, and corrected for its size", "program": "VASP 6.6.1, with our DFT code for the band gap and the permittivities, and pydefect 0.10.1 for the correction"}, "notes": ["Charges from +2 to −4 were calculated, in a supercell of 80 atoms whose images lie 9.5 Å apart. There, at one mean-value k-point, away from Γ, VASP relaxed 27 defect structures with PBEsol, and then, with r²SCAN, the best at each charge that the defect held. A relaxation stops, often at its first step in the second functional, once it is predicted to gain under 4 meV more in the first or 8 meV in the second, and that gain is counted. One that runs out of steps may have up to 50 meV left. The size correction (after Kumagai and Oba) uses a static permittivity of 7.0 to 13.4 by axis.", "This Al has its usual valence at a charge of +2, so at −2 and −4 the last electrons may be trapped on the host's atoms beside it. Only the nearest neighbours are listed, so longer bonds may be left out.", "The remaining notes are on the crystal's structure and ground state.", "The gap in r²SCAN is typically 20 to 30% too narrow, by our tests."], "caution": "Some of these results are doubtful; see the notes after them.", "values": {"host_band_gap_eV": 7.54, "stable_charges": [2, 1, 0, -2, -4], "transition_levels": [{"charges": "+2/+1", "above_valence_band_eV": 5.34, "below_conduction_band_eV": 2.2}, {"charges": "+1/0", "above_valence_band_eV": 5.52, "below_conduction_band_eV": 2.02}, {"charges": "0/-2", "above_valence_band_eV": 6.34, "below_conduction_band_eV": 1.2}, {"charges": "-2/-4", "above_valence_band_eV": 7.05, "below_conduction_band_eV": 0.49}]}, "structure": {"cell": {"a": 9.495, "b": 8.388, "c": 5.221, "beta": 110.42}, "sites": [["Li", "4e", 0, 0.2284, 0.25], ["Al", "4e", 0, 0.5929, 0.25], ["Si", "8f", 0.2061, 0.0937, 0.7416], ["O", "8f", 0.1095, 0.4171, 0.1416], ["O", "8f", 0.1348, 0.2673, 0.6997], ["O", "8f", 0.1441, 0.0158, 0.4367]], "relaxed_in": "r²SCAN", "starting_structure": "a measured one from the Crystallography Open Database"}, "ground_state": {"method": "r²SCAN", "program": "our DFT code", "energy_above_hull_meV_per_atom": 7, "magnetic_order": "none"}, "notes_on_the_results": {"notes": ["VASP then ran HSE06 on seven of the defect's structures and on the perfect cell, with the atoms held. Those are the states that were stable in r²SCAN or might become so, and the hybrid hasn't tested any other charge. The valence-band top is the perfect cell's highest level, moved by r²SCAN's step from its k-point to the true top, and the gap of 7.5 eV is HSE06's by our DFT code.", "As the Fermi level rises through the gap, the defect's charge goes from +2 to +1, then 0, then −2, then −4. (+2/+1) lies 5.34 eV above the valence-band top and 2.20 eV below the conduction-band bottom. (+1/0) lies 5.52 eV above the valence-band top and 2.02 eV below the conduction-band bottom. (0/−2) lies 6.34 eV above the valence-band top and 1.20 eV below the conduction-band bottom. It takes more than one electron at once (negative U), and there the charge −1 lies 0.69 eV higher. (−2/−4) lies 7.05 eV above the valence-band top and 0.49 eV below the conduction-band bottom. It takes more than one electron at once (negative U), and there the charge −3 lies 0.60 eV higher.", "Counting from the valence-band top, the study from r²SCAN's energies, in the same gap, has (+2/+1) at 5.36 eV; (+1/0) at 5.63 eV; (0/−2) at 6.39 eV; (−2/−4) at 7.05 eV.", "At a charge of +2, it has 6 O at 1.92 to 2.11 Å, where Li had 6 O at 2.08 to 2.27 Å. At a charge of +1, with one unpaired electron and 58% of the atoms' spin on one Al, it has 4 O at 1.90 to 2.03 Å, where Li had 6 O at 2.08 to 2.27 Å (of which 2 O are now 2.70 Å away). At a charge of 0, it has 4 O at 1.93 to 2.26 Å, where Li had 6 O at 2.08 to 2.27 Å (of which 2 O are now 2.96 to 3.05 Å away), and 2 O atoms have moved 0.7 to 0.8 Å away from the defect's site. At a charge of −2, it has 2 O at 1.97 Å, where Li had 6 O at 2.08 to 2.27 Å (of which 4 O are now 2.91 to 3.09 Å away), and 4 O atoms have moved 0.7 to 0.8 Å away from the defect's site. At a charge of −4, it has 3 O at 1.86 to 1.99 Å, where Li had 6 O at 2.08 to 2.27 Å (of which 3 O are now 2.80 to 3.28 Å away), and lies 0.7 Å off the site, and one Si atom has moved 0.9 Å off its site.", "The charge +1 is stable by only 0.09 eV, which is within this method's error, so it may not be stable at all. HSE06 often makes so wide a gap too narrow, by a few tenths of an eV or, in the widest, by over 2 eV, so levels may lie further from one edge or both than is given, and one just inside the true gap may be missed."], "on_the_method": {"known_error": "This sort of defect wasn't checked systematically, but donors' levels deeper than 0.1 eV were 0.3 eV from measured ones on average, and anion vacancies' 0.5 eV."}}, "run_times": {"this_property": ["Our DFT code, r²SCAN single point (20 atoms, 48 k-points): 7 s on 4 vCPUs (AMD EPYC).", "Our DFT code, HSE06 single point with band energies (20 atoms, 30 k-points, bands at 1 k-point): 32 s on 16 vCPUs (AMD EPYC).", "Our DFT code, r²SCAN single point with band energies (20 atoms, 96 k-points, bands at 4 k-points): 13 s on 4 vCPUs (AMD EPYC).", "Our DFT code, r²SCAN DFPT Γ-point phonons, permittivity and Born charges with their ground state (20 atoms, 48 k-points, further k-points of its own for the field's response): 26 s on 16 vCPUs (AMD EPYC).", "pydefect, finite-size charge corrections, 34 runs: 2 to 3 s each on 4 vCPUs, summing to 74 s.", "Its runs, timed or not, include those on the perfect crystal, and the semilocal search for the defect's structures."]}}